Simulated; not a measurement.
{"formula": "Cu2CdSiSe2S2", "space_group": "Fmm2", "property": "large polarons", "method": {"name": "r²SCAN, by Fröhlich's model and Feynman's solution of it, from the band masses, the Born charges and the vibrations at Γ", "program": "dft", "known_error": "In our tests on six simple semiconductors and halides, the electrons' coupling lay within 20% of the value that follows from measurements in five (listed by Devreese, arXiv:cond-mat/0004497) and was half of it in CuCl (whose measured phonon we took from memory), and holes, edges of d or f bands and compounds of Pb, Bi or Po weren't tested."}, "notes": ["Spin–orbit coupling is left out. Where an edge is made of the levels of Se, other than s levels, it can change that carrier's mass severalfold, and the other values change with the mass.", "Masses are in electron masses, at the polar phonons' energy from each band edge, and α is the Fröhlich coupling. The model leaves out short-range forces, which can trap a carrier whatever its α.", "Here k is in the reciprocal vectors of the cell that is given.", "The remaining notes are on the crystal's structure and ground state.", "r²SCAN puts Cu's and Ag's filled d levels too high, so such a compound's gap is typically 0.6 to 1.1 eV too narrow, and can close."], "caution": "Some of these results are doubtful; see the notes after them.", "structure": {"cell": {"a": 7.89, "b": 7.926, "c": 10.578}, "sites": [["Cu", "8b", 0.25, 0.25, 0], ["Cd", "4a", 0, 0, 0.2286], ["Si", "4a", 0, 0, 0.7305], ["Se", "8c", 0, 0.2241, 0.8669], ["S", "8d", 0.2169, 0, 0.6061]], "relaxed_in": "r²SCAN", "starting_structure": "a calculated one from the Open Quantum Materials Database"}, "values": {"electron_frohlich_coupling": 0.354, "electron_polaron_binding_meV": 9.8, "electron_polaron_mass_m_e": 0.19, "hole_frohlich_coupling": 0.76, "hole_polaron_binding_meV": 21, "hole_polaron_mass_m_e": 0.89, "mean_longitudinal_polar_phonon_meV": 27}, "ground_state": {"method": "r²SCAN", "program": "dft", "energy_above_hull_meV_per_atom": 15, "magnetic_order": "none"}, "notes_on_the_results": {"notes": ["ε∞ is 7.54 and ε₀ is 10.3, and 1/ε∞ − 1/ε₀, as a mean over directions, is 0.0359. The longitudinal polar modes that screen most lie between 7 and 60 meV. One mean stands for them only roughly.", "Electrons, at Γ: the conductivity mass is 0.18, and α uses ⟨√m⟩² = 0.17. Summed over the polar modes, α is 0.35, and with a mean phonon of 27 meV the length √(ħ/2mω) is 28.2 Å. The polaron is bound by 9.8 meV, and its mass is 0.19.", "Holes, at Γ: the conductivity mass is 0.77, and α uses ⟨√m⟩² = 0.80, over 2 bands. Summed over the polar modes, α is 0.76, and with a mean phonon of 28 meV the length √(ħ/2mω) is 13.2 Å. The polaron is bound by 21.1 meV, and its mass is 0.89. With the band's anisotropy, the coupling adds to the polaron's mass, to first order, as α = 0.85 would in a round band. By direction and band, the masses run from about 0.21 to 3.1 or more, so one mass stands for them only roughly. Another valley at the zone-boundary point k = (0, 1, 0), 0.13 eV further from the gap, is left out.", "Each band within 0.12 eV of an edge is calculated out to 0.4 Å⁻¹ from it, and interpolated smoothly between the calculated directions. The conductivity mass is from the carriers' mean squared speed in those bands, by Boltzmann's weights. Their kT is set to two fifths of the phonons' energy, so that a parabolic band's current would be carried at that energy.", "For the coupling and the range of masses, a band is taken as a parabola in each direction, which understates α and the polaron's mass where it flattens further out. Where it doesn't reach the phonons' energy, the parabola is fitted where it comes nearest to that, and is rough. In the coupling, a split-off band counts by its Boltzmann factor at 300 K, or is left out if it's over 0.04 eV away and flat in some direction. A polaron's mass is the conductivity mass times the factor that Feynman's whole solution gives for the ellipsoid that best fits its band.", "With so narrow a calculated gap, ε∞ and a light band's mass can be far off, and the polarons' values with them."]}, "run_times": {"this_property": ["r²SCAN DFPT Γ-point phonons, permittivity and Born charges with their ground state (8 atoms, 128 k-points, further k-points of its own for the field's response): 75 s on 16 vCPUs (AMD EPYC).", "r²SCAN single point with band energies, 5 runs (8 atoms, 4×4×4 k-mesh): from 12 s (bands at 14 k-points) to 22 s (bands at 169 k-points) on 4 vCPUs, summing to 78 s.", "Together these used 25 vCPU-minutes."]}}